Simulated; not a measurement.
{"compound": "Nb2(C6H7P)4Cl8", "formula": "C24H28Cl8Nb2P4", "g_per_mol": 909.8, "ligands_with_charges_guessed_from_their_bond_lengths": {"C6H7P": "Pc1ccccc1, bound by 1 P", "Cl": "[Cl-], bound 4 by 1 Cl, 4 by 1 Cl to 2 metal atoms"}, "crystal": "The start is a measured structure (at 298 K, Joseph T. Scheper et al., 1999, doi:10.1021/ic990198s; COD 4322450). As it's used here, it's in Pbca and is made of molecules, with 4 C24H28Cl8Nb2P4 in a primitive cell.", "method": "Plane-wave PAW DFT in VASP 6.6.1, at 520 eV, without spin–orbit coupling. rev-vdW-DF2 relaxed the crystal, with its cell and in its starting symmetry unless a mode at Γ proved clearly unstable, and the free molecule. r²SCAN-D4, r²SCAN+rVV10 and, in all but the dearest crystals, PBE0-D4 are single points on those structures. The compound is taken to stay this crystal and to evaporate whole: melting, other crystal forms, the loss of a ligand and decomposition weren't calculated, so a value doesn't show that it can be sublimed. Each molecule is in a cube that keeps it over 9 Å from its images, with a dipole correction. The crystal's k-mesh is 2×1×1 for its energies, in a primitive cell of 8.7×17.3×21.6 Å, and repeats over at least 10.5 Å for its relaxation. PBE0's exact exchange is cut off at 7 Å in both phases. No other size of molecule was tried in the vapour. Its vibrations weren't calculated, so it has no vapour pressure, and the crystal's stability is untested.", "known_errors": ["In a check against measurements, rev-vdW-DF2 met our marks for enthalpies and temperatures, but missed our mark for changes between like compounds. They're mostly halides, carbonyls, cyclopentadienyls and β-diketonates, with no amide or alkoxide. Some vibrations, single points and gases' shapes were redone after its first scores.", "On 69 measured crystals the enthalpy's mean error was 13% in rev-vdW-DF2, 13% in r²SCAN-D4, 19% in r²SCAN+rVV10 and 11% in PBE0-D4, with biases of +8%, +3%, +17% and +3%. Part of that is the measurements', as two of one compound differ by 13% on average, in the 39 that have several. In rev-vdW-DF2 the change between 92 like pairs was off by 14 kJ/mol (81% of its mean size), with the right sign in 40 of the 53 changes of 10 kJ/mol or more.", "On 29, the kelvins at which a measured pressure is reached were off by 8%, 12%, 8% and 12%, in that order of methods, and the pressures by a mean 1.0, 1.6, 1.0 and 1.7 powers of ten. For the 16 metal-organics, hypothetical packings included, log10 of the calculated pressure over the measured one averaged +1.2, +1.9, +0.1 and +2.4, and 9 M(acac)3's entropies of sublimation were 12 to 20% too high, which r²SCAN+rVV10's high enthalpies offset.", "Hypothetical packings were off by 24% in 25 enthalpies and 15% in 6 temperatures, in rev-vdW-DF2. The worst temperature, ZrBr4's, was off by -44%.", "A second DFT program, our DFT code, repeated 44 early crystals' static energies on the same structures. It differed by a mean 1.5% in r²SCAN+rVV10, but was always lower in rev-vdW-DF2: by 4 to 7% for compounds with carbon, and by up to 18% for halides.", "In small crystals, 680 eV (six tested) or finer grids (five) moved the static energies by 0.6% at most. Another 3 Å on the least vacuum and the mesh's least repeat (eleven) moved them by up to 0.3%, or 2% in SbI3. A larger cell for the vibrations moved six crystals' entropies by up to 1.6%, and their lowest optical modes by up to 7%, but in 39 whose first cell had forces of over 0.04 eV/Å it moved the entropy by up to 6%, and in 17 of those a low mode by 10 to 58%. ", "For a random 30 early molecules of over 35 atoms, a longer search of the gas's shapes, from another seed, gained at most 0.6 kJ/mol (0.3% of the static energy). "], "spin": {"net_unpaired_electrons": "0", "about": "The lowest that was found in r²SCAN, for the molecule in its starting shape. It's held in both phases, with the crystal's molecules parallel. The others may differ in a metal's own spin, and so needn't be a ladder of couplings. The monomer's spin was chosen separately.", "others_in_kJ_per_mol_above_it": {"2": 179, "4": 502, "6": 830}}, "sublimation": [{"change": "Nb2(C6H7P)4Cl8, crystal → Nb2(C6H7P)4Cl8, gas", "static_energy_kJ_per_mol": {"rev-vdW-DF2": 255.6, "r²SCAN-D4": 238.9, "r²SCAN+rVV10": 263.9, "PBE0-D4": 248.3, "range": "25.0 kJ/mol, 10% of their mean size"}, "enthalpy_at_298_K_kJ_per_mol_guessed_as_2RT_less": {"rev-vdW-DF2": 250.6, "r²SCAN-D4": 233.9, "r²SCAN+rVV10": 258.9, "PBE0-D4": 243.4, "range": "25.0 kJ/mol, 10% of their mean size"}}, {"change": "1/2 Nb2(C6H7P)4Cl8, crystal → NbC12Cl4H14P2 (the monomer), gas", "static_energy_kJ_per_mol": {"rev-vdW-DF2": 207.4, "r²SCAN-D4": 175.0, "r²SCAN+rVV10": 195.6, "PBE0-D4": 182.7, "range": "32.4 kJ/mol, 17% of their mean size"}, "enthalpy_at_298_K_kJ_per_mol_guessed_as_2RT_less": {"rev-vdW-DF2": 202.4, "r²SCAN-D4": 170.0, "r²SCAN+rVV10": 190.6, "PBE0-D4": 177.8, "range": "32.4 kJ/mol, 17% of their mean size"}}], "parts_of_the_first_static_energy_kJ_per_mol": {"parting_the_rigid_molecules_in_rev-vdW-DF2": 267.2, "their_relaxing_in_the_gas_in_rev-vdW-DF2": -11.6, "the_D4_term_of_r²SCAN-D4": 149.8, "the_D4_term_of_PBE0-D4": 251.6}, "in_rev-vdW-DF2": {"mean_bonds_Å": {"measured": {"Nb–Cl": 2.526, "Nb–P": 2.633, "Nb to Nb (bridged, and perhaps no bond)": 2.795}, "relaxed_crystal": {"Nb–Cl": 2.536, "Nb–P": 2.627, "Nb to Nb (bridged, and perhaps no bond)": 2.785}, "gas": {"Nb–Cl": 2.53, "Nb–P": 2.623, "Nb to Nb (bridged, and perhaps no bond)": 2.787}}, "crystal": {"density_g_per_cm3": 1.85, "short_contacts_between_molecules_Å": {"Cl···H": 2.63, "C···H": 2.7, "H···H": 2.17}, "space_group": "Pbca", "hall_symbol": "-P 2ac 2ab", "cell_Å_and_degrees": [8.732, 17.304, 21.618, 90.0, 90.0, 90.0], "fractional_sites": "Nb 0.0915 0.0618 0.4816; Cl 0.0582 0.1460 0.3885; Cl 0.3225 0.1152 0.5354; Cl 0.2042 0.9330 0.5184; Cl 0.0037 0.0411 0.5920; P 0.0396 0.2052 0.5147; P 0.3373 0.0440 0.4125; C 0.0221 0.3092 0.7110; C 0.3313 0.8999 0.2330; C 0.1530 0.3187 0.6746; C 0.9003 0.2644 0.6892; C 0.4000 0.8715 0.2866; C 0.2643 0.9734 0.2331; C 0.1609 0.2847 0.6162; C 0.9072 0.2306 0.6307; C 0.4013 0.9159 0.3405; C 0.2656 0.0182 0.2868; C 0.0370 0.2417 0.5934; C 0.3351 0.9897 0.3408; H 0.0147 0.3365 0.7566; H 0.3304 0.8652 0.1907; H 0.2495 0.3537 0.6908; H 0.7986 0.2558 0.7178; H 0.4544 0.8147 0.2867; H 0.2110 0.9957 0.1910; H 0.2635 0.2934 0.5883; H 0.8104 0.1963 0.6140; H 0.4569 0.8934 0.3821; H 0.2122 0.0752 0.2872; H 0.1444 0.2564 0.4862; H 0.9001 0.2360 0.4920; H 0.4612 0.0079 0.4434; H 0.4017 0.1163 0.3967"}, "gas": {"Nb2(C6H7P)4Cl8": {"search": "The learned potential OrbMol-v2 relaxed 56 shaken starts, with any groups turned, and no other isomer tried. DFT relaxed the shape that it has in the crystal's start, and the potential's lowest. The second ended lower, by 1.9 kJ/mol.", "ligand_atoms_at_bonding_distance": "Nb has 6 Cl and 2 P (×2)", "dipole_D": 0.05, "structure_Å": "Nb 0.117 -1.113 0.830; Nb -0.117 1.113 -0.830; Cl -1.592 -2.104 2.345; Cl 2.085 -2.600 1.164; Cl 1.619 2.158 -2.276; Cl -2.112 2.545 -1.233; Cl 1.888 0.720 0.693; Cl 0.999 -1.064 -1.560; Cl -1.889 -0.714 -0.697; Cl -0.999 1.058 1.564; P -0.553 -3.522 0.036; P 1.020 -0.931 3.287; P 0.292 3.553 0.042; P -0.759 0.900 -3.365; C 1.056 -5.187 -3.955; C -0.742 2.193 6.189; C 4.126 4.570 2.399; C -4.440 -1.576 -4.633; C -0.248 -4.696 -3.866; C 1.872 -5.204 -2.822; C 0.487 2.418 5.565; C -1.431 1.001 5.958; C 4.176 4.483 1.006; C 2.914 4.378 3.065; C -4.616 -0.280 -4.142; C -3.153 -2.101 -4.765; C -0.736 -4.221 -2.648; C 1.391 -4.730 -1.601; C 1.026 1.456 4.711; C -0.899 0.034 5.105; C 3.020 4.204 0.277; C 1.754 4.099 2.342; C -3.513 0.492 -3.781; C -2.044 -1.334 -4.406; C 0.080 -4.240 -1.507; C 0.337 0.255 4.480; C 1.800 4.015 0.943; C -2.218 -0.031 -3.916; H 1.436 -5.560 -4.908; H -1.162 2.947 6.857; H 5.033 4.789 2.966; H -5.307 -2.176 -4.915; H -0.891 -4.687 -4.749; H 2.892 -5.587 -2.888; H 1.031 3.348 5.749; H -2.393 0.822 6.443; H 5.122 4.632 0.482; H 2.872 4.451 4.155; H -5.621 0.133 -4.037; H -3.012 -3.112 -5.154; H -1.753 -3.827 -2.586; H 2.039 -4.729 -0.723; H 1.983 1.641 4.217; H -1.450 -0.888 4.914; H 3.067 4.120 -0.810; H 0.810 3.939 2.869; H -3.656 1.497 -3.381; H -1.039 -1.754 -4.500; H -0.262 -4.504 1.011; H -1.946 -3.713 -0.140; H 2.401 -0.630 3.381; H 0.961 -2.169 3.969; H -0.701 4.029 0.934; H 0.210 4.510 -0.996; H -0.910 2.163 -3.984; H 0.245 0.315 -4.175"}, "NbC12Cl4H14P2 (the monomer)": {"search": "The learned potential OrbMol-v2 relaxed 88 shaken starts, with its groups turned and its ligands swung about the metal. DFT relaxed the shape that it has in the crystal's start, and the potential's lowest. The second ended lower, by 31.1 kJ/mol.", "net_unpaired_electrons": 1, "ligand_atoms_at_bonding_distance": "Nb has 4 Cl and 2 P", "dipole_D_in_r²SCAN": 8.93, "structure_Å": "Nb -1.172 -1.005 0.118; Cl 1.041 -1.774 0.230; Cl -2.361 -2.835 -0.767; Cl -1.698 -1.413 2.383; Cl -2.745 0.633 -0.537; P -0.120 1.280 0.978; P -0.346 -0.588 -2.354; C 3.950 1.329 3.147; C 2.305 3.172 -2.695; C 2.916 0.507 3.602; C 3.749 2.154 2.040; C 0.939 3.252 -2.975; C 2.876 1.943 -2.360; C 1.684 0.504 2.950; C 2.515 2.163 1.388; C 0.144 2.106 -2.924; C 2.087 0.793 -2.303; C 1.475 1.342 1.844; C 0.716 0.867 -2.593; H 4.916 1.322 3.655; H 2.925 4.070 -2.741; H 3.072 -0.145 4.463; H 4.556 2.796 1.681; H 0.488 4.210 -3.240; H 3.944 1.875 -2.141; H 0.884 -0.158 3.293; H 2.363 2.808 0.519; H -0.925 2.176 -3.139; H 2.539 -0.162 -2.026; H 0.049 2.307 0.011; H -0.995 1.969 1.863; H -1.329 -0.394 -3.360; H 0.416 -1.622 -2.960"}}}, "run_times": ["r²SCAN single point on a molecule, to choose its spin, in VASP, 7 runs (33 to 66 atoms): 106 to 544 s each on 16 vCPUs (AMD EPYC).", "rev-vdW-DF2 relaxation of a crystal and its cell in VASP (264 atoms): 6,497 s on 32 vCPUs (AMD EPYC).", "single points on a crystal, up to r²SCAN+rVV10, in VASP (264 atoms): 1,877 s on 32 vCPUs (AMD EPYC).", "single points on a crystal, up to PBE0, in VASP (264 atoms): 8,401 s on 32 vCPUs (AMD EPYC).", "rev-vdW-DF2 single point on a molecule in its crystal's shape, in VASP (66 atoms): 314 s on 16 vCPUs (AMD EPYC).", "a search of a molecule's shapes, with the learned potential OrbMol-v2, 3 runs (33 to 66 atoms): 232 to 844 s each on 8 vCPUs (AMD EPYC, Intel Xeon).", "rev-vdW-DF2 relaxation of a molecule in VASP, 4 runs (33 to 66 atoms): 989 to 5,995 s each on 16 vCPUs (AMD EPYC).", "single points on a molecule, up to r²SCAN+rVV10, in VASP, 2 runs (33 to 66 atoms): 646 to 1,216 s each on 16 vCPUs (AMD EPYC).", "single points on a molecule, up to PBE0, in VASP, 2 runs (33 to 66 atoms): 429 to 2,388 s each on 16 vCPUs (AMD EPYC)."]}